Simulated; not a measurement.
{"formula": "Sr2Cu(AsO4)2", "space_group": "C2/m", "property": "refractive index and optical absorption", "method": {"name": "r²SCAN by independent particles, moved to HSE06's gap, without excitons, local fields, phonons or spin–orbit coupling", "program": "dft", "known_error": "We have no test on magnets, and in our tests on 54 other crystals with direct gaps over 1.2 eV, it missed the refractive index measured below the gap by 3% on average."}, "notes": ["The onsets share the error of HSE06's gap. In our tests on nine magnetic oxides of copper, HSE06's gap was always wider than the measured one, by 1.4 eV on average.", "The remaining notes are on the crystal's structure and ground state.", "r²SCAN can choose the wrong magnetic order, or give one to a crystal that really has none."], "caution": "Some of these results are doubtful; see the notes after them.", "structure": {"cell": {"a": 11.817, "b": 5.251, "c": 6.806, "beta": 108.71}, "sites": [["Sr", "4i", 0.3316, 0, 0.2761], ["Cu", "2a", 0, 0, 0], ["As", "4i", 0.3555, 0, 0.7871], ["O", "4i", 0.214, 0, 0.627], ["O", "4i", 0.4518, 0, 0.6553], ["O", "8j", 0.1294, 0.2437, 0.0506]], "relaxed_in": "r²SCAN", "starting_structure": "a calculated one, made by putting other elements into a structure from the Materials Project or the Crystallography Open Database and relaxing it with the learned potential PET-OMat"}, "values": {"refractive_index_at_long_wavelengths": 1.68, "electronic_permittivity": 2.82, "refractive_index_at_589_nm": 1.7, "refractive_index_at_589_nm_by_polarisation": {"along c": 1.66, "perpendicular to the bc plane": 1.72, "along b": 1.73}, "birefringence_at_long_wavelengths": 0.054, "birefringence_at_589_nm": 0.069, "abbe_number": 43, "onset_of_direct_absorption_at_1_per_μm_eV": 4.29, "onset_above_band_gap_eV": 0.07, "onset_of_direct_absorption_at_10_per_μm_eV": 4.29, "direct_absorption_at_589_nm_per_μm": 0, "efficiency_of_an_ideal_solar_cell_0.5_μm_thick_by_direct_absorption_percent": 0.0}, "ground_state": {"method": "r²SCAN", "program": "dft", "energy_above_hull_meV_per_atom": 8, "magnetic_order": "antiferromagnetic"}, "notes_on_the_results": {"notes": ["Every transition is moved up by 2.35 eV, which makes the least direct gap 4.29 eV, as in HSE06. The band gap in HSE06 is 4.22 eV, and without phonons nothing is absorbed between the two.", "The transition across r²SCAN's least direct gap is weak: its Kane energy 2|p|²/m is 0.19 eV, as a mean over polarisations. No transition at that point up to 3.0 eV higher has a mean Kane energy of 1 eV. But absorption is strong just above that gap, so the transition across the least direct gap doesn't describe the edge.", "Some polarisation reaches 1 per μm at 4.29 eV, but from 4.44 to 5.03 eV none does, and only at 5.41 eV do they all. The first polarisation lies at 8° from b and the last at 25° from c, 86° apart. In between, the strongest absorption falls back to 0.00 per μm, at 4.54 eV.", "Up to 11 eV, the mean ε₂, smoothed, has peaks of 0.88 at 5.6 eV and 0.67 at 7.0 eV.", "The shift exceeds the gap that it corrects, so the strength of the absorption near the edge is uncertain. Where that absorption is strong, the index is uncertain too, even at long wavelengths. In a magnet one shift for all transitions is crude, and those within an ion's own shell, which colour many such crystals, are missing.", "A weaker band lies below the main absorption, and the onset at 1 per μm may be either's.", "The remaining notes are on the crystal's structure and ground state.", "Without a U, the gap in r²SCAN of a compound with moments on an open d shell can be several times too narrow."]}, "run_times": {"this_property": ["HSE06 single point with band energies (26 atoms, 18 k-points, bands at 7 k-points, spin-polarised): 76 s on 16 vCPUs (AMD EPYC).", "r²SCAN single point with independent-particle optics, 2 runs (26 atoms, 120 k-points, spin-polarised): 71 s (1 k-point for the optics, 59 empty bands) and 29 min (103 empty bands) on 16 vCPUs (AMD EPYC).", "Together these used 8.4 vCPU-hours."]}}